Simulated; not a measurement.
{"formula": "C13H11FeN2O9", "space_group": "P-1", "property": "electric field gradients and quadrupole couplings", "method": {"name": "r²SCAN+rVV10", "program": "dft", "known_error": "In our tests on 74 crystals, none a known magnet or with a U, 83 quadrupole couplings lay typically 10% from the measured ones, but small ones can be far off, and in four salts with nearly degenerate d orbitals Fe's Mössbauer splittings were mostly 1.6 to 3 times too large."}, "notes": ["The gradients are for atoms at rest. Vzz is the tensor's principal value of largest size. A coupling is the size of eQVzz/h, for the isotope's tabulated quadrupole moment Q (Stone, IAEA, INDC(NDS)-0833, 2021). A site's number counts its element's sites in the structure's order.", "The gradients are those of the magnetic state, whose order, uneven filling of the orbitals or slight distortion can give a site a gradient or an asymmetry that the structure's symmetry forbids. Where it makes a site's atoms differ, the largest is given. An NQR line leaves out the hyperfine field of that order, which would split it.", "Our tests had no ²H, and no ¹⁴N in a molecule. Where water or a CH₃, NH₃ or NH₄ group turns, a measured coupling is an average, and can be far smaller.", "The remaining notes are on the crystal's structure and ground state.", "Without a U, the gap in r²SCAN+rVV10 of a compound with moments on an open d shell can be several times too narrow.", "r²SCAN+rVV10 can choose the wrong magnetic order, or give one to a crystal that really has none."], "caution": "Some of these results are doubtful; see the notes after them.", "structure": {"cell": {"a": 6.525, "b": 7.655, "c": 15.095, "alpha": 101.66, "beta": 95.67, "gamma": 105.09}, "sites": [["N", "2i", -0.0129, 0.4408, 0.1441], ["N", "2i", 0.1895, 0.8355, 0.4639], ["H", "2i", 0.0407, 0.8996, 0.081], ["H", "2i", 0.0318, 0.0639, 0.771], ["H", "2i", 0.1086, 0.2422, 0.28], ["H", "2i", 0.1994, 0.1114, 0.4874], ["H", "2i", 0.2637, 0.2314, 0.8136], ["H", "2i", 0.2418, 0.1658, 0.2079], ["H", "2i", 0.2981, 0.3594, 0.987], ["H", "2i", 0.3562, 0.931, 1.0019], ["H", "2i", 0.4018, 0.1874, 0.6475], ["H", "2i", 0.3954, 0.6134, 0.601], ["H", "2i", 0.503, 0.9331, 0.7057], ["Fe", "2i", 0.0062, 0.6216, 0.2697], ["C", "2i", 0.0318, 0.8018, 0.017], ["C", "2i", 0.1567, 0.3413, 0.0201], ["C", "2i", 0.1577, 0.4624, 0.102], ["C", "2i", 0.1938, 0.6946, 0.8898], ["C", "2i", 0.1837, 0.4991, 0.4319], ["C", "2i", 0.2103, 0.8205, 0.9723], ["C", "2i", 0.2436, 0.6929, 0.4919], ["C", "2i", 0.2471, 0.0094, 0.5183], ["C", "2i", 0.3612, 0.6902, 0.8281], ["C", "2i", 0.3567, 0.7289, 0.5796], ["C", "2i", 0.3589, 0.047, 0.6054], ["C", "2i", 0.3392, 0.6279, 0.1538], ["C", "2i", 0.4147, 0.9053, 0.6374], ["O", "2i", 0.0708, 0.815, 0.3842], ["O", "2i", 0.1154, 0.1982, 0.7787], ["O", "2i", 0.1041, 0.1362, 0.2308], ["O", "2i", 0.1128, 0.4719, 0.3459], ["O", "2i", 0.2092, 0.3751, 0.4683], ["O", "2i", 0.2997, 0.5581, 0.755], ["O", "2i", 0.2997, 0.7151, 0.2287], ["O", "2i", 0.4614, 0.1915, 0.1501], ["O", "2i", 0.4915, 0.3305, 0.878]], "relaxed_in": "r²SCAN+rVV10", "starting_structure": "a measured one from the Crystallography Open Database"}, "values": {"sites": {"N1": {"Vzz_1e21_V_per_m2": -6.76, "asymmetry": 0.23, "Vzz_axis": "at 61° to its shortest bond (to C)", "isotope": "14N", "quadrupole_coupling_size_MHz": 3.34, "highest_NQR_line_MHz": 2.7}, "N2": {"Vzz_1e21_V_per_m2": 5.16, "asymmetry": 0.32, "Vzz_axis": "towards a neighbouring O", "isotope": "14N", "quadrupole_coupling_size_MHz": 2.55, "highest_NQR_line_MHz": 2.12}, "H1": {"Vzz_1e21_V_per_m2": 2.82, "asymmetry": 0.04, "isotope": "2H", "quadrupole_coupling_size_MHz": 0.195, "highest_NQR_line_MHz": 0.148}, "H2": {"Vzz_1e21_V_per_m2": 2.4, "asymmetry": 0.13, "isotope": "2H", "quadrupole_coupling_size_MHz": 0.166, "highest_NQR_line_MHz": 0.13}, "H3": {"Vzz_1e21_V_per_m2": 3.66, "asymmetry": 0.13, "isotope": "2H", "quadrupole_coupling_size_MHz": 0.253, "highest_NQR_line_MHz": 0.198}, "H4": {"Vzz_1e21_V_per_m2": 2.64, "asymmetry": 0.07, "isotope": "2H", "quadrupole_coupling_size_MHz": 0.182, "highest_NQR_line_MHz": 0.14}, "H5": {"Vzz_1e21_V_per_m2": 2.73, "asymmetry": 0.14, "isotope": "2H", "quadrupole_coupling_size_MHz": 0.189, "highest_NQR_line_MHz": 0.148}, "H6": {"Vzz_1e21_V_per_m2": 3.28, "asymmetry": 0.14, "isotope": "2H", "quadrupole_coupling_size_MHz": 0.226, "highest_NQR_line_MHz": 0.178}, "H7": {"Vzz_1e21_V_per_m2": 2.7, "asymmetry": 0.04, "isotope": "2H", "quadrupole_coupling_size_MHz": 0.187, "highest_NQR_line_MHz": 0.142}, "H8": {"Vzz_1e21_V_per_m2": 2.92, "asymmetry": 0.03, "isotope": "2H", "quadrupole_coupling_size_MHz": 0.202, "highest_NQR_line_MHz": 0.153}, "H9": {"Vzz_1e21_V_per_m2": 2.84, "asymmetry": 0.04, "isotope": "2H", "quadrupole_coupling_size_MHz": 0.196, "highest_NQR_line_MHz": 0.149}, "H10": {"Vzz_1e21_V_per_m2": 2.86, "asymmetry": 0.04, "isotope": "2H", "quadrupole_coupling_size_MHz": 0.197, "highest_NQR_line_MHz": 0.15}, "H11": {"Vzz_1e21_V_per_m2": 2.82, "asymmetry": 0.04, "isotope": "2H", "quadrupole_coupling_size_MHz": 0.195, "highest_NQR_line_MHz": 0.148}, "Fe": {"Vzz_1e21_V_per_m2": -4.48, "asymmetry": 0.52}, "C1": {"Vzz_1e21_V_per_m2": 4.04, "asymmetry": 0.08}, "C2": {"Vzz_1e21_V_per_m2": 3.74, "asymmetry": 0.22}, "C3": {"Vzz_1e21_V_per_m2": 2.54, "asymmetry": 0.82}, "C4": {"Vzz_1e21_V_per_m2": 2.57, "asymmetry": 0.8}, "C5": {"Vzz_1e21_V_per_m2": 3.1, "asymmetry": 0.51}, "C6": {"Vzz_1e21_V_per_m2": 3.55, "asymmetry": 0.15}, "C7": {"Vzz_1e21_V_per_m2": -2.5, "asymmetry": 0.19}, "C8": {"Vzz_1e21_V_per_m2": -3.55, "asymmetry": 0.25}, "C9": {"Vzz_1e21_V_per_m2": 3.4, "asymmetry": 0.4}, "C10": {"Vzz_1e21_V_per_m2": 3.65, "asymmetry": 0.35}, "C11": {"Vzz_1e21_V_per_m2": 3.59, "asymmetry": 0.18}, "C12": {"Vzz_1e21_V_per_m2": 3.54, "asymmetry": 0.36}, "C13": {"Vzz_1e21_V_per_m2": 3.83, "asymmetry": 0.11}, "O1": {"Vzz_1e21_V_per_m2": 25.4, "asymmetry": 0.25, "isotope": "17O", "quadrupole_coupling_size_MHz": 15.7, "highest_NQR_line_MHz": 4.65}, "O2": {"Vzz_1e21_V_per_m2": -12.4, "asymmetry": 0.56, "isotope": "17O", "quadrupole_coupling_size_MHz": 7.67, "highest_NQR_line_MHz": 2.18}, "O3": {"Vzz_1e21_V_per_m2": -14.0, "asymmetry": 0.71, "isotope": "17O", "quadrupole_coupling_size_MHz": 8.69, "highest_NQR_line_MHz": 2.41}, "O4": {"Vzz_1e21_V_per_m2": 11.3, "asymmetry": 0.77, "isotope": "17O", "quadrupole_coupling_size_MHz": 6.99, "highest_NQR_line_MHz": 1.92}, "O5": {"Vzz_1e21_V_per_m2": -14.6, "asymmetry": 0.14, "isotope": "17O", "quadrupole_coupling_size_MHz": 9.02, "highest_NQR_line_MHz": 2.69}, "O6": {"Vzz_1e21_V_per_m2": 10.6, "asymmetry": 0.81, "isotope": "17O", "quadrupole_coupling_size_MHz": 6.53, "highest_NQR_line_MHz": 1.78}, "O7": {"Vzz_1e21_V_per_m2": 10.1, "asymmetry": 0.96, "isotope": "17O", "quadrupole_coupling_size_MHz": 6.26, "highest_NQR_line_MHz": 1.67}, "O8": {"Vzz_1e21_V_per_m2": -13.5, "asymmetry": 0.29, "isotope": "17O", "quadrupole_coupling_size_MHz": 8.35, "highest_NQR_line_MHz": 2.46}, "O9": {"Vzz_1e21_V_per_m2": -13.0, "asymmetry": 0.4, "isotope": "17O", "quadrupole_coupling_size_MHz": 8.05, "highest_NQR_line_MHz": 2.35}}}, "ground_state": {"method": "r²SCAN+rVV10", "program": "dft", "energy_above_hull_meV_per_atom": 226, "magnetic_order": "antiferromagnetic", "kind_of_order_is_decided_in_this_method": false}, "notes_on_the_results": {"notes": ["By Löwdin's projections, N1's p orbital along the axis of Vzz holds 1.56 electrons, and the two across it 1.20 each on average; N2's p orbital along the axis of Vzz holds 1.01 electrons, and the two across it 1.27 each on average. These counts move charge from anions to cations, so they compare only between sites with like neighbours, and to about 0.03 electron. In our tests such counts followed large changes of a gradient, but not always those of about 10%.", "Where the asymmetry is near 1, Vzz's sign and axis say little.", "The remaining notes are on the crystal's structure and ground state.", "The magnetic order is undecided, since the lowest states are too close to rank with confidence.", "The gap depends on the order: in r²SCAN+rVV10 and on the same k-points, another state, with a net moment of 5.0 μB per formula unit, has a gap that is 0.06 eV narrower."]}, "run_times": {"this_property": ["r²SCAN+rVV10 single point with electric field gradients (72 atoms, 72 k-points, spin-polarised): 6.8 min on 16 vCPUs (Intel Xeon).", "r²SCAN+rVV10 single point (72 atoms, 72 k-points, spin-polarised): 11 min on 16 vCPUs (Intel Xeon).", "Together these used 4.7 vCPU-hours."]}}